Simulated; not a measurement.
{"formula": "Ba3ZnSb2O9", "space_group": "P-3m1", "property": "band gap under pressure", "method": {"name": "r²SCAN, from cells of slightly less and more volume with the shape and atoms relaxed, at 0 K", "program": "dft", "known_error": "In our tests of r²SCAN on nine mostly stiff crystals without moments, the gap's dE/d ln V was on average 1.0 eV from the measured one and its dE/dP 7 meV per GPa, though a soft crystal's error per GPa can be many times that."}, "notes": ["The slopes leave out spin–orbit coupling, which can change them.", "The remaining notes are on the crystal's structure and ground state.", "The gap of an oxide of Zn, Cd, In or tetravalent Sn in r²SCAN is often half the real one."], "values": {"gap_slope_with_pressure_meV_per_GPa": 58.4, "gap_slope_with_log_volume_eV": -8.16, "least_direct_gap_slope_with_log_volume_eV": -8.01, "hydrostatic_bulk_modulus_GPa": 140}, "structure": {"cell": {"a": 5.778, "c": 7.109}, "sites": [["Ba", "1a", 0, 0, 0], ["Ba", "2d", "1/3", "2/3", 0.3443], ["Zn", "1b", 0, 0, 0.5], ["Sb", "2d", "1/3", "2/3", 0.828], ["O", "3e", 0.5, 0, 0], ["O", "6i", 0.1707, 0.8293, 0.6772]], "relaxed_in": "r²SCAN", "starting_structure": "a calculated one from the Open Quantum Materials Database"}, "ground_state": {"method": "r²SCAN", "program": "dft", "energy_above_hull_meV_per_atom": 0, "band_gap_eV": 0.98, "band_gap_with_spin_orbit_eV": 0.98, "magnetic_order": "none"}, "notes_on_the_results": {"notes": ["With 2% less and more volume (steps of 0.02 in ln V), and the shape and atoms relaxed, the pressure changes by +2.93 and −2.66 GPa, which is a bulk modulus of 140 GPa. Each 1% of volume changes a by 0.34% and c by 0.33%.", "The r²SCAN gap changes by +164 meV when squeezed and by −162 meV when stretched, so dE/d ln V is −8.16 eV and dE/dP is 58.4 meV per GPa.", "The least direct gap changes by +163 meV when squeezed and by −157 meV when stretched, so its dE/d ln V is −8.01 eV and its dE/dP is 57.3 meV per GPa."]}, "run_times": {"this_property": ["r²SCAN relaxation in a fixed cell, 5 runs (15 atoms, 243 k-points): from 9 s (1 step) to 14 s (5 steps) on 16 vCPUs (AMD EPYC), summing to 58 s.", "r²SCAN single point with band energies, 3 runs (15 atoms, bands at 36 k-points): from 12 s (4×4×4 k-mesh) to 18 s (135 k-points) on 4 vCPUs (AMD EPYC), summing to 48 s.", "Together these used 19 vCPU-minutes."]}}